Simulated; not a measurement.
{"formula": "SiC", "crystal": "4H-SiC", "space_group": "P6_3mc", "property": "how much a point defect lowers the lattice thermal conductivity", "of": {"defect": "Li on C's site", "site": "2a (0, 0, 0.1874)", "charge": 1, "unpaired_electrons": 0, "guest's_distance_from_that_site_in_r²SCAN_Å": 1.75, "masses_amu": {"Li": 6.9, "C": 12.0}, "1e20_per_cm3_as_percent_of_the_atoms": 0.1}, "series": ["Defects on C's site in 4H-SiC, at a charge of +1, as scatterers of heat", "Li on C's site in 4H-SiC, at each charge, as a scatterer of heat", "Li on C's site in different crystals, at a charge of +1, as a scatterer of heat"], "method": {"programs": "VASP 6.6.1 for the forces, phono3py 4.13 for three-phonon scattering and the Boltzmann equation, FourPhonon 1.3 for four-phonon scattering, and our own scripts for the sum over the three lowest branches, isotope scattering (by Tamura's formula), relaxations, force constants and T-matrix", "steps": ["The defect's spin and starting structure were taken from a separate search of ours in VASP, among several structures. By that search's energies in r²SCAN, set against HSE06's band edges, this is its stable charge for Fermi levels from 1.61 to 2.08 eV above the valence-band top, in a gap of 3.14 eV.", "It was relaxed in r²SCAN in supercells of 72 and 256 sites, and from r²SCAN's structure in HSE06 and in PBEsol in 72, each at that method's own lattice constants, in a uniform background charge. Since one k-point can distort a defect in the small supercell, r²SCAN relaxed it there with 3 symmetric ones, and the force that one alone then leaves was taken out of the other two methods' relaxations. Its distances and stretching constants are given for the large supercell in r²SCAN, and for the small one in the other two.", "In each of those, force constants were calculated for the guest and its first neighbours, and for any far-moved or spin-bearing atoms and their neighbours, by moves of ±0.02 Å, with symmetry used for equivalent atoms. In r²SCAN's small supercell that was done for the nearest 21 atoms, out to about the second neighbours, and every method takes the outer ones' part from there. HSE06 and PBEsol take the change from the small supercell to the large one from r²SCAN. Further out, to about 8 Å, the change in the force constants comes from the defect's strain and the pure crystal's third-order constants.", "Each phonon's rate of scattering is the T-matrix's, which holds to all orders for one defect in an endless crystal (after Mingo and others, 2010). It's averaged over the defect's orientations, multiplied by the concentration, and added to the phonon's other rates. A rate that is given for a frequency is a weighted mean over the phonons within about 12% of it, each scaled to it as the fourth power (or within about 20% and as the square, for the pure crystal's). So near a sharp resonance it can be far from the rate at that very frequency. Mass and bonds interfere, so their separate parts don't add up to the whole. A resonance here is a frequency at which one scattering channel's phase shift rises through an odd multiple of π/2, where that channel scatters as strongly as it can. It may be sharp or very broad, and is counted only if the shift goes on by at least 0.1π before it falls back. The shifts are found with the crystal's spectrum smoothed over about 0.2% of its highest frequency, so a resonance that needs a sharper feature of that spectrum, such as a flat band's edge, isn't counted. In 200 tests on coarser grids of frequencies and wavevectors, 96% gave the same result within 3%. In the others the lowest resonance moved by up to 60%, or was found on only one grid.", "The pure crystal was relaxed in each method, at 0 K and with no thermal expansion. HSE06's was relaxed in r²SCAN with the hybrid's change in the forces and stress added, as found in a supercell of 72 atoms.", "Its harmonic force constants come from moving each atom by ±0.02 Å, in r²SCAN in a supercell of 256 atoms. HSE06's and PBEsol's are those, plus the method's own difference from r²SCAN in 72 atoms. Each supercell has one k-point, away from Γ, and a cutoff of 420 eV. The dipoles' long-range part has VASP's Born charges in PBEsol, and the electronic permittivity in r²SCAN from our DFT code. It's multiplied by 1.02 in HSE06 and 0.92 in PBEsol, as fitted to their distant force constants.", "Its third- and fourth-order constants were fitted to the forces in small, randomly shaken supercells, in r²SCAN and in PBEsol. HSE06 has no fit of its own. It takes r²SCAN's, with the third order multiplied by 1.03, the ratio of the two methods' cubic forces in one shaken supercell.", "The conductivity is the lattice's alone, with three-phonon, four-phonon and natural isotope scattering, and is a mean over directions unless one is named. Relaxation times were summed over a mesh of 3,703 wavevectors, except in the three lowest branches, which our own script summed over 6,000 distinct ones that crowd towards Γ. There the three- and four-phonon rates are interpolated, with the three-phonon ones near Γ calculated on meshes two and four times as fine. For longer waves than were calculated, both are taken to fall as the square of the frequency. What the full solution of the Boltzmann equation adds to the relaxation times' result was taken from a mesh of 1,125 wavevectors, and the tunnelling between branches was added."], "known_error": "This method missed our pass mark against measurements at 300 K. For 11 impurities that give few free carriers, r²SCAN's added thermal resistivity is typically off by a factor of 1.6, either way, where the mark was 1.5. The worst three are off by 2.5 to 3, and the conductivity itself typically by 22%. Of 21 pairs of their samples that differ clearly, 15 are in the right order. A twelfth impurity gave no result. It's much worse for dopants that give free carriers. For five in Si, 3C-SiC and GaN, the measured added resistivity is typically four times r²SCAN's, and can be far more, probably because the carriers' own scattering is left out. So these values aren't those of a crystal with that many free carriers. The change in the force constants is cut off beyond the nearest atoms, in every method alike. Against r²SCAN's own forces for a frozen sound wave, on ten dopants, that put the bonds' part of the scattering off by about 10% in the middle of the acoustic band, and by a typical factor of 1.5 (2.7 at worst) at the lowest frequencies tested, either way. Against published calculations of 12 defects, r²SCAN's added resistivity is within 40% for nine. For three shallow dopants it's about two to four times smaller than theirs, which we haven't explained."}, "results": {"r²SCAN": {"mean_conductivity_at_300_K_without_free_carriers_W_per_m_K": {"pure": 412, "1e17 per cm³": 410, "1e18 per cm³": 389, "1e19 per cm³": 288, "1e20 per cm³": 129, "1e21 per cm³": 40.1}, "defects_per_cm3_that_lower_it_by": {"a tenth": 2e+18, "half": 3.1e+19}, "with_1e20_defects_per_cm3": {"fall_at_300_K_percent": 69, "added_thermal_resistivity_at_300_K_m_K_per_kW": 5.3, "conductivity_at_300_K_with_part_of_the_scattering_W_per_m_K": {"the change of mass alone": 407, "the change of the bonds alone": 128}, "other_conductivities_W_per_m_K": {"across c, at 300 K": {"pure": 438, "with_defects": 131}, "along c, at 300 K": {"pure": 361, "with_defects": 125}, "at 200 K": {"pure": 898, "with_defects": 198}, "at 400 K": {"pure": 260, "with_defects": 100}, "at 600 K": {"pure": 150, "with_defects": 72.4}, "with boundaries that limit free paths to 20 nm, at 300 K": {"pure": 32.1, "with_defects": 21.5}, "with boundaries that limit free paths to 100 nm, at 300 K": {"pure": 93.8, "with_defects": 39.7}, "with boundaries that limit free paths to 1000 nm, at 300 K": {"pure": 233, "with_defects": 63.3}}, "below_which_half_of_the_heat_is_carried_by_relaxation_times_at_300_K": {"frequency_THz": {"pure": 5.1}, "free_path_nm": {"pure": 700}}, "mean_scattering_rates_of_phonons_at_300_K_per_ns": {"2 THz": {"by_the_defects": 1.5, "by_their_mass_alone": 0.0023, "by_their_bonds_alone": 1.5, "in_the_pure_crystal": 1.9}, "3 THz": {"by_the_defects": 11, "by_their_mass_alone": 0.011, "by_their_bonds_alone": 12, "in_the_pure_crystal": 6.6}, "4 THz": {"by_the_defects": 69, "by_their_mass_alone": 0.036, "by_their_bonds_alone": 81, "in_the_pure_crystal": 6.6}, "6 THz": {"by_the_defects": 270, "by_their_mass_alone": 0.19, "by_their_bonds_alone": 260, "in_the_pure_crystal": 22}, "8 THz": {"by_the_defects": 170, "by_their_mass_alone": 0.71, "by_their_bonds_alone": 170, "in_the_pure_crystal": 30}, "12 THz": {"by_the_defects": 160, "by_their_mass_alone": 1.4, "by_their_bonds_alone": 170, "in_the_pure_crystal": 100}}}, "lowest_resonance": {"frequency_THz": 5.2}, "the_guest's_neighbours": [{"to": "1 C", "distance_Å": 1.9, "stretching_constant_eV_per_Å2": 5.5}, {"to": "2 C", "distance_Å": 1.94, "stretching_constant_eV_per_Å2": 4.4}, {"to": "2 Si", "distance_Å": 2.21, "stretching_constant_eV_per_Å2": 6.0}, {"to": "2 Si", "distance_Å": 2.31, "stretching_constant_eV_per_Å2": 4.1}, {"to": "1 Si", "distance_Å": 2.34, "stretching_constant_eV_per_Å2": 3.6}, {"to": "1 Si", "distance_Å": 2.36, "stretching_constant_eV_per_Å2": 3.9}, {"to": "1 Si", "distance_Å": 3.53, "stretching_constant_eV_per_Å2": 0.2}], "C's_neighbours_in_the_pure_crystal": [{"to": "4 Si", "distance_Å": 1.89, "stretching_constant_eV_per_Å2": 10.1}], "principal_stiffnesses_against_moving_that_atom_alone_eV_per_Å2": {"Li": [8.0, 13.9, 14.6], "C in the pure crystal": [25.3, 25.3, 25.5]}}, "HSE06": {"mean_conductivity_at_300_K_without_free_carriers_W_per_m_K": {"pure": 454, "1e17 per cm³": 451, "1e18 per cm³": 427, "1e19 per cm³": 314, "1e20 per cm³": 141, "1e21 per cm³": 44.0}, "defects_per_cm3_that_lower_it_by": {"a tenth": 1.9e+18, "half": 3e+19}, "with_1e20_defects_per_cm3": {"fall_at_300_K_percent": 69, "added_thermal_resistivity_at_300_K_m_K_per_kW": 4.9, "conductivity_at_300_K_with_part_of_the_scattering_W_per_m_K": {"the change of mass alone": 448, "the change of the bonds alone": 139}, "other_conductivities_W_per_m_K": {"across c, at 300 K": {"pure": 482, "with_defects": 142}, "along c, at 300 K": {"pure": 396, "with_defects": 137}, "at 200 K": {"pure": 973, "with_defects": 215}, "at 400 K": {"pure": 287, "with_defects": 109}, "at 600 K": {"pure": 165, "with_defects": 78.6}, "with boundaries that limit free paths to 20 nm, at 300 K": {"pure": 33.0, "with_defects": 22.2}, "with boundaries that limit free paths to 100 nm, at 300 K": {"pure": 98.2, "with_defects": 41.4}, "with boundaries that limit free paths to 1000 nm, at 300 K": {"pure": 251, "with_defects": 67.4}}, "below_which_half_of_the_heat_is_carried_by_relaxation_times_at_300_K": {"frequency_THz": {"pure": 5.1}, "free_path_nm": {"pure": 820}}, "mean_scattering_rates_of_phonons_at_300_K_per_ns": {"2 THz": {"by_the_defects": 1.3, "by_their_mass_alone": 0.0023, "by_their_bonds_alone": 1.3, "in_the_pure_crystal": 1.8}, "3 THz": {"by_the_defects": 9.2, "by_their_mass_alone": 0.011, "by_their_bonds_alone": 9.7, "in_the_pure_crystal": 6.0}, "4 THz": {"by_the_defects": 52, "by_their_mass_alone": 0.036, "by_their_bonds_alone": 59, "in_the_pure_crystal": 5.9}, "6 THz": {"by_the_defects": 260, "by_their_mass_alone": 0.19, "by_their_bonds_alone": 260, "in_the_pure_crystal": 20}, "8 THz": {"by_the_defects": 160, "by_their_mass_alone": 0.74, "by_their_bonds_alone": 160, "in_the_pure_crystal": 30}, "12 THz": {"by_the_defects": 160, "by_their_mass_alone": 1.4, "by_their_bonds_alone": 170, "in_the_pure_crystal": 91}}}, "lowest_resonance": {"frequency_THz": 5.5}, "the_guest's_neighbours": [{"to": "1 C", "distance_Å": 1.89}, {"to": "2 C", "distance_Å": 1.93}, {"to": "2 Si", "distance_Å": 2.21}, {"to": "2 Si", "distance_Å": 2.3}, {"to": "1 Si", "distance_Å": 2.33}, {"to": "1 Si", "distance_Å": 2.35}, {"to": "1 Si", "distance_Å": 3.51}], "C's_neighbours_in_the_pure_crystal": [{"to": "4 Si", "distance_Å": 1.88, "stretching_constant_eV_per_Å2": 10.6}], "principal_stiffnesses_against_moving_that_atom_alone_eV_per_Å2": {"Li": [8.2, 14.1, 14.9], "C in the pure crystal": [26.1, 26.1, 26.2]}}, "PBEsol": {"mean_conductivity_at_300_K_without_free_carriers_W_per_m_K": {"pure": 415, "1e17 per cm³": 411, "1e18 per cm³": 384, "1e19 per cm³": 272, "1e20 per cm³": 119, "1e21 per cm³": 36.4}, "defects_per_cm3_that_lower_it_by": {"a tenth": 1.4e+18, "half": 2.5e+19}, "with_1e20_defects_per_cm3": {"fall_at_300_K_percent": 71, "added_thermal_resistivity_at_300_K_m_K_per_kW": 6.0, "conductivity_at_300_K_with_part_of_the_scattering_W_per_m_K": {"the change of mass alone": 409, "the change of the bonds alone": 117}, "other_conductivities_W_per_m_K": {"across c, at 300 K": {"pure": 440, "with_defects": 120}, "along c, at 300 K": {"pure": 363, "with_defects": 116}, "at 200 K": {"pure": 888, "with_defects": 177}, "at 400 K": {"pure": 262, "with_defects": 93.0}, "at 600 K": {"pure": 151, "with_defects": 67.9}, "with boundaries that limit free paths to 20 nm, at 300 K": {"pure": 31.6, "with_defects": 21.0}, "with boundaries that limit free paths to 100 nm, at 300 K": {"pure": 92.0, "with_defects": 38.2}, "with boundaries that limit free paths to 1000 nm, at 300 K": {"pure": 230, "with_defects": 59.4}}, "below_which_half_of_the_heat_is_carried_by_relaxation_times_at_300_K": {"frequency_THz": {"pure": 4.9}, "free_path_nm": {"pure": 850}}, "mean_scattering_rates_of_phonons_at_300_K_per_ns": {"2 THz": {"by_the_defects": 2.1, "by_their_mass_alone": 0.0026, "by_their_bonds_alone": 2.2, "in_the_pure_crystal": 2.2}, "3 THz": {"by_the_defects": 17, "by_their_mass_alone": 0.013, "by_their_bonds_alone": 18, "in_the_pure_crystal": 6.0}, "4 THz": {"by_the_defects": 120, "by_their_mass_alone": 0.042, "by_their_bonds_alone": 150, "in_the_pure_crystal": 5.8}, "6 THz": {"by_the_defects": 240, "by_their_mass_alone": 0.23, "by_their_bonds_alone": 230, "in_the_pure_crystal": 23}, "8 THz": {"by_the_defects": 170, "by_their_mass_alone": 0.92, "by_their_bonds_alone": 170, "in_the_pure_crystal": 35}, "12 THz": {"by_the_defects": 160, "by_their_mass_alone": 1.3, "by_their_bonds_alone": 170, "in_the_pure_crystal": 100}}}, "lowest_resonance": {"frequency_THz": 4.8}, "the_guest's_neighbours": [{"to": "1 C", "distance_Å": 1.9}, {"to": "2 C", "distance_Å": 1.95}, {"to": "2 Si", "distance_Å": 2.22}, {"to": "2 Si", "distance_Å": 2.32}, {"to": "2 Si", "distance_Å": 2.34}, {"to": "1 Si", "distance_Å": 3.49}], "C's_neighbours_in_the_pure_crystal": [{"to": "4 Si", "distance_Å": 1.89, "stretching_constant_eV_per_Å2": 10.2}], "principal_stiffnesses_against_moving_that_atom_alone_eV_per_Å2": {"Li": [7.6, 13.3, 13.8], "C in the pure crystal": [24.3, 24.3, 24.3]}}}, "agreement": "At 300 K, 1e20 of these defects per cm³ lower the mean conductivity by 69% in r²SCAN, 69% in HSE06 and 71% in PBEsol. So the methods roughly agree on the added resistivity, whose largest value is 1.22 times the smallest. Beside that of the C that it replaces, the guest's mean stiffness is 52% lower in r²SCAN, 53% lower in HSE06 and 52% lower in PBEsol. In every method the change of the bonds alone scatters more than that of mass. The lowest resonance is at 5.2 THz in r²SCAN, 5.5 THz in HSE06 and 4.8 THz in PBEsol.", "structure": {"host": {"cell_in_Å": {"r²SCAN": {"a": 3.076, "c": 10.071}, "HSE06": {"a": 3.069, "c": 10.048}, "PBEsol": {"a": 3.079, "c": 10.08}}, "sites_in_r²SCAN": [["Si", "2a", 0.0, 0.0, 0.0], ["Si", "2b", 0.3333, 0.6667, 0.25], ["C", "2a", 0.0, 0.0, 0.1874], ["C", "2b", 0.3333, 0.6667, 0.4381]], "starting_structure": "a calculated one from the Alexandria database"}, "the_guest's_place_in_r²SCAN_as_fractions_of_the_cell": [0.62, 0.311, 0.132], "nearby_atoms_in_r²SCAN_in_Å_from_the_guest_with_x_along_a_and_y_in_the_plane_of_a_and_b": [["Li", 0.0, 0.0, 0.0], ["C", 0.02, 0.01, -1.9], ["C", 1.67, -0.81, 0.57], ["C", 0.13, 1.85, 0.57], ["Si", -1.39, 1.04, 1.37], ["Si", 0.2, -1.73, 1.36], ["Si", 1.66, -0.87, -1.36], ["Si", 0.08, 1.87, -1.36], ["Si", 1.72, 0.99, 1.25], ["Si", -1.69, -0.98, -1.32]]}, "notes": {"on all the methods": ["These values are for this defect alone, spread at random, with no clusters or precipitates. The higher concentrations may be far more than the crystal can dissolve.", "A charged defect comes with free carriers or with other defects that balance its charge, and their own scattering is left out, as is any heat that carriers conduct. For a shallow dopant, the free carriers can scatter more than the dopant does.", "The charge's pull on the ions is included only within the supercell. In 16 tests in r²SCAN, carrying it on to 11 Å by Coulomb's law typically raised the added resistivity by about 10% (from −4 to +21%), so it's probably a little low here, unless other charges screen that pull. The rates at the lowest frequencies typically rose by half, and at most nearly threefold, while some others fell. In 56 more tests it moved the lowest resonance by over 10% in about a tenth, and at most by a factor of two.", "In r²SCAN the guest has moved 1.8 Å off the site of the C that it replaces, so it isn't a plain substitution, and is more like an interstitial beside a vacancy.", "Spin–orbit coupling is left out.", "In r²SCAN, the added resistivity at 1e20 per cm³ changes by 3.8% without the finest mesh of wavevectors, by relaxation times, and by 7.2% if the second neighbours' own force constants come from the strain alone.", "In the small supercell, one k-point leaves a force of up to 0.24 eV/Å in r²SCAN on the structure that was relaxed with several. So the defect feels its periodic images strongly there, and the other methods' differences from r²SCAN are less sure.", "The pure crystal's own force constants and scattering rates were calculated once beforehand, in 392 core-hours, which the runs below leave out.", "VASP prints its BRMIX warning once in a charged cell's first, rough run, since that starts from neutral atoms' density. That one is harmless."], "on PBEsol": ["Its highest filled level lies only 0.37 eV below the lowest empty one of that spin. The force constants are sensitive to that gap, and phonons may also scatter by exciting the electrons, which is left out."]}, "run_times": ["r²SCAN relaxation in VASP, 2 runs (72 to 256 atoms): 364 to 1,733 s each on 32 vCPUs (AMD EPYC).", "r²SCAN relaxation in VASP (72 atoms): 53 s on 16 vCPUs (AMD EPYC).", "r²SCAN force constants in VASP, 2 runs (72 atoms): 373 to 1,778 s each on 16 vCPUs (AMD EPYC).", "the change in the force constants, and the supercell's stability, 4 runs: 1 to 2 s each on 4 vCPUs (AMD EPYC, Intel Xeon).", "r²SCAN force constants in VASP, 6 runs (256 atoms): 1,327 to 3,412 s each on 32 vCPUs (AMD EPYC, Intel Xeon).", "the T-matrix, and the Boltzmann equation in phono3py, 3 runs: 242 to 360 s each on 16 vCPUs (AMD EPYC, Intel Xeon).", "the scattering's phase shifts, for any resonances, 3 runs: 59 to 89 s each on 16 vCPUs (AMD EPYC, Intel Xeon).", "HSE06 relaxation in VASP (72 atoms): 316 s on 16 vCPUs (AMD EPYC).", "HSE06 force constants in VASP, 2 runs (72 atoms): 600 to 2,134 s each on 16 vCPUs (AMD EPYC).", "PBEsol relaxation in VASP (72 atoms): 126 s on 16 vCPUs (AMD EPYC).", "PBEsol force constants in VASP (72 atoms): 710 s on 16 vCPUs (AMD EPYC)."]}